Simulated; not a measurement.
{"formula": "CsH5I2O6F4", "space_group": "P2_1/c", "property": "Bader charges", "method": {"name": "r²SCAN, with Bader's analysis of the density", "program": "our DFT code", "known_error": "In our tests on over 100 crystals, our DFT code's and VASP's mean charges of an element differed by 0.01 e in the median, and by about 0.3 e at most, in perchlorates, where our DFT code's match a calculation with all the electrons."}, "notes": ["Sites are numbered by element in the order of the structure's list, and are given only where an element's atoms differ by 0.05 e or more.", "A Bader charge is not an oxidation state: in a salt it's usually smaller, and in an alloy it also counts how the atoms share the space.", "Our own script averages the atoms' charges, and gives any maximum of the density on a bond between two like atoms of a non-metal or metalloid to those atoms.", "The values leave out spin–orbit coupling.", "The remaining notes are on the crystal's structure and ground state.", "The gap in r²SCAN is typically 20 to 30% too narrow, by our tests.", "With spin–orbit coupling a gap in r²SCAN is usually too narrow, so it needn't be nearer the real one than the gap without."], "structure": {"cell": {"a": 4.501, "b": 7.914, "c": 13.92, "beta": 91.22}, "sites": [["Cs", "2a", 0, 0, 0], ["H", "2c", 0, 0, 0.5], ["H", "4e", 0.1696, 0.0751, 0.3933], ["H", "4e", 0.1878, 0.5778, 0.1048], ["I", "4e", 0.4859, 0.1892, 0.7058], ["O", "4e", 0.0044, 0.5992, 0.0659], ["O", "4e", 0.095, 0.2181, 0.7033], ["O", "4e", 0.486, 0.0273, 0.3363], ["F", "4e", 0.4824, 0.0947, 0.8396], ["F", "4e", 0.5091, 0.241, 0.0678]], "relaxed_in": "r²SCAN", "starting_structure": "a measured one from the Crystallography Open Database"}, "values": {"mean_charges_e": {"Cs": 0.94, "H": 0.66, "I": 2.85, "O": -1.17, "F": -0.72}, "charges_of_unlike_sites_e": {"O1": -1.25, "O2": -1.12, "O3": -1.15}, "mean_basin_volumes_Å3": {"Cs": 35.7, "H": 1.5, "I": 15.4, "O": 17.6, "F": 16.7}}, "ground_state": {"method": "r²SCAN", "program": "our DFT code", "energy_above_hull_meV_per_atom": 0, "magnetic_order": "none"}, "run_times": {"this_property": ["Our DFT code, r²SCAN single point with Bader charges (36 atoms, 84 k-points): 16 s on 16 vCPUs (AMD EPYC)."]}}